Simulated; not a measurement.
{"formula": "GdPdTl", "space_group": "P-62m", "property": "Mössbauer parameters", "of": {"nucleus": "155Gd"}, "method": {"name": "r²SCAN", "program": "dft", "known_error": "In our tests its isomer shifts missed 17 measured ones by 0.02 mm/s on average, of a range of 0.7."}, "notes": ["The parameters are for atoms at rest. Velocities are for the γ ray of 86.5 keV. The coupling is eQVzz, for the ground level's tabulated quadrupole moment Q of +1270 mb (Stone, IAEA, INDC(NDS)-0833, 2021).", "The isomer shift is against a source in SmPd₃, from the density at the nucleus by a straight line that is fitted to the measured shifts of 17 sites. Thirteen of those sites are in closely related silicides, and none is in an oxide. In our tests on three metals, Vzz was 0.4 to 1.6 times the measured one.", "Spin–orbit coupling is left out, which can move the gradients at and beside Gd and Tl. In our tests it moved some heavy elements' by next to nothing, and Bi's in Bi₂Se₃ by over half.", "The gradients are those of the magnetic state, whose order, uneven filling of the orbitals or slight distortion can give a site a gradient or an asymmetry that the structure's symmetry forbids.", "The remaining notes are on the crystal's structure and ground state.", "r²SCAN can choose the wrong magnetic order in a metal."], "values": {"sites": {"Gd": {"isomer_shift_mm_per_s": 0.37, "quadrupole_coupling_mm_per_s": 1.33, "Vzz_1e21_V_per_m2": 3.02, "asymmetry": 0.72, "Vzz_axis": "at right angles to c (towards a neighbouring Pd)"}}}, "structure": {"cell": {"a": 7.795, "c": 3.869}, "sites": [["Gd", "3f", 0.4042, 0, 0], ["Pd", "1a", 0, 0, 0], ["Pd", "2d", "1/3", "2/3", 0.5], ["Tl", "3g", 0.7359, 0, 0.5]], "relaxed_in": "r²SCAN", "starting_structure": "a measured one from the Crystallography Open Database"}, "ground_state": {"method": "r²SCAN", "program": "dft", "energy_above_hull_meV_per_atom": 0, "magnetic_order": "ferromagnetic"}, "notes_on_the_results": {"notes": ["No hyperfine field is given, since in our tests at Eu and Gd its contact part was 3 to 8 times the whole measured field."]}, "run_times": {"this_property": ["r²SCAN single point with electric field gradients, 2 runs (9 atoms, spin-polarised): 97 s (1,088 k-points) and 3.1 min (2,541 k-points) on 16 vCPUs (AMD EPYC)."]}}